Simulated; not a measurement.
{"formula": "Sn3As2Te6", "space_group": "R-3m", "property": "Mössbauer parameters", "of": {"nucleus": "119Sn"}, "method": {"name": "r²SCAN+rVV10", "program": "dft", "known_error": "In our tests its isomer shifts missed 27 measured ones by 0.12 mm/s on average, and its splittings were typically a quarter off, and too large for tin(II)."}, "notes": ["The parameters are for atoms at rest. Velocities are for the γ ray of 23.87 keV. The splitting has the sign of eQVzz, for the excited level's tabulated quadrupole moment Q of −132 mb (Stone, IAEA, INDC(NDS)-0833, 2021). A site's number counts its element's sites in the structure's order.", "The isomer shift is against CaSnO₃ or SnO₂, from the density at the nucleus by a straight line that is fitted to the measured shifts of 27 sites. How well it ranks similar crystals hasn't been tested.", "Spin–orbit coupling is left out, which can move the gradients at and beside Sn and Te. In our tests it moved some heavy elements' by next to nothing, and Bi's in Bi₂Se₃ by over half."], "caution": "The crystal's structure or ground state is in some doubt; see the notes after the results.", "values": {"sites": {"Sn1": {"isomer_shift_mm_per_s": 3.43, "quadrupole_splitting_mm_per_s": -0.01, "Vzz_1e21_V_per_m2": 0.154, "asymmetry": 0, "Vzz_axis": "along c"}, "Sn2": {"isomer_shift_mm_per_s": 3.36, "quadrupole_splitting_mm_per_s": -0.01, "Vzz_1e21_V_per_m2": 0.167, "asymmetry": 0, "Vzz_axis": "along c"}}, "mean_isomer_shift_mm_per_s": 3.38}, "structure": {"cell": {"a": 4.28, "c": 62.025}, "sites": [["Sn", "3a", 0, 0, 0], ["Sn", "6c", 0, 0, 0.2711], ["As", "6c", 0, 0, 0.4547], ["Te", "6c", 0, 0, 0.0923], ["Te", "6c", 0, 0, 0.1886], ["Te", "6c", 0, 0, 0.3642]], "relaxed_in": "r²SCAN+rVV10", "starting_structure": "a guess, made by putting other elements into another crystal's structure, and relaxing or resizing it with learned potentials"}, "ground_state": {"method": "r²SCAN+rVV10", "program": "dft", "energy_above_hull_meV_per_atom": 34, "magnetic_order": "none"}, "notes_on_the_results": {"notes": ["By Löwdin's projections, Sn1's valence shell holds 1.86 s and 2.01 p electrons, of which the p orbital along the axis of Vzz holds 0.67 electrons, and the two across it 0.67 each on average; Sn2's valence shell holds 1.84 s and 2.03 p electrons, of which the p orbital along the axis of Vzz holds 0.68 electrons, and the two across it 0.67 each on average. These counts move charge from anions to cations, so they compare only between sites with like neighbours, and to about 0.03 electron. In our tests an imbalance of under 0.2 electron followed the gradient poorly. In a few test crystals an s electron was worth about +3.6 mm/s of shift, and a p electron −0.4.", "The remaining notes are on the crystal's structure and ground state.", "In r²SCAN+rVV10, a gap as narrow as this crystal's is often half the real one, or less.", "Spin–orbit coupling takes the ground state's density of states at the Fermi level from 0.00 to 0.03 per eV per atom."]}, "run_times": {"this_property": ["r²SCAN+rVV10 single point with electric field gradients (11 atoms, 169 k-points): 27 s on 4 vCPUs (AMD EPYC).", "r²SCAN+rVV10 single point (11 atoms, 169 k-points): 32 s on 4 vCPUs (AMD EPYC).", "Together these used 3.9 vCPU-minutes."]}}